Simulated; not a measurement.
{"formula": "LaGaTeO6", "space_group": "P-31c", "property": "electronic permittivity and Born charges", "method": {"name": "HSE06 perturbation theory, with the ions held, on the structure from r²SCAN", "program": "dft", "known_error": "In our tests of HSE06 on 19 crystals without moments, the electronic permittivity was typically 2% from the measured one, and at worst 35% too low."}, "notes": ["The indices and the reflectance, at normal incidence, hold well below the gap and above the vibrations, and the polarisability is by Clausius and Mossotti's relation. A single permittivity is a mean over directions, and the single index and the reflectance follow from the mean electronic permittivity. The principal indices are listed lowest first, and the birefringence is their spread.", "Tensors have x along a and y in the plane of a and b, and a Born tensor is that of the atom at its site's listed position, with a row for each direction of the field.", "The structure's stability wasn't tested in HSE06.", "The values leave out spin–orbit coupling.", "The remaining notes are on the crystal's structure and ground state.", "The gap in r²SCAN is typically 20 to 30% too narrow, by our tests."], "values": {"electronic_permittivity": 3.49, "refractive_index": 1.87, "principal_refractive_indices": [1.837, 1.884, 1.884], "birefringence": 0.047, "reflectance_below_the_gap": 0.092, "electronic_polarisability_Å3_per_formula_unit": 13.1, "electronic_permittivity_tensor": [[3.55, 0, 0], [0, 3.55, 0], [0, 0, 3.38]], "born_charges_e": [{"site": "La", "mean": 4.41, "tensor": [[4.05, -0.24, 0], [0.24, 4.05, 0], [0, 0, 5.11]]}, {"site": "Ga", "mean": 3.15, "tensor": [[3.57, 0, 0], [0, 3.57, 0], [0, 0, 2.32]]}, {"site": "Te", "mean": 5.01, "tensor": [[5.32, 0, 0], [0, 5.32, 0], [0, 0, 4.39]]}, {"site": "O", "mean": -2.09, "tensor": [[-2.07, -0.14, 0.22], [-0.17, -2.24, -0.71], [0.24, -0.74, -1.97]]}]}, "structure": {"cell": {"a": 5.154, "c": 10.475}, "sites": [["La", "2b", 0, 0, 0], ["Ga", "2c", "1/3", "2/3", 0.25], ["Te", "2d", "2/3", "1/3", 0.25], ["O", "12i", 0.0083, 0.3773, 0.646]], "relaxed_in": "r²SCAN", "starting_structure": "a calculated one from the Alexandria database"}, "ground_state": {"method": "r²SCAN", "program": "dft", "energy_above_hull_meV_per_atom": 0, "magnetic_order": "none"}, "run_times": {"this_property": ["HSE06 single point (18 atoms, 12 k-points): 10 s on 16 vCPUs (AMD EPYC).", "HSE06 DFPT permittivity and Born charges with their ground state (18 atoms, 12 k-points, further k-points of its own for the field's response): 48 s on 16 vCPUs (AMD EPYC).", "Together these used 15 vCPU-minutes."]}}